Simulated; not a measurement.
{"material": "amorphous Mg₀.₈Si₀.₂O₁.₂ on 4H-SiC", "family": "amorphous insulators on GaN and silicon carbide", "design": {"channel": "4H-SiC", "host": "Mg", "guest": "Si", "share": 0.2, "nitrogen": 0}, "what": "one periodic stack of amorphous Mg₀.₈Si₀.₂O₁.₂ and 4H-SiC(0001), with two interfaces", "formula": "Mg44C120H24O78Si131", "method": "Quenched from the melt with the learned potential PET-MAD, and partly relaxed in r²SCAN with the channel's inner planes held. The barriers use this stack's line-up, HSE06 edges for the channel, and dielectric-dependent PBE0 edges for the vibrating glass. The channel is two mirrored halves, whose backs are capped with hydrogen and face each other across a gap.", "check_against_measurements": {"summary": "Barriers for holes were compared with 18 photoemission values from three groups, mostly of simple oxides on GaN. A change of insulator within one group's values was 0.63 eV off, against 1.03 eV for predicting no change, but among the metal oxides alone it was hardly better than predicting no change. Barriers for electrons failed the same check (1.6 eV off, no better than no change), and oxynitrides, the interface's own dipole and the other properties are unchecked.", "properties": {"barrier for holes": {"bar": "missed, with an error in a change of 0.63 eV, where 0.5 was allowed and predicting no change gives 1.03", "least_change_taken_as_resolved": "0.65 eV"}}, "failed": {"barrier for electrons": "an error in a change of 1.63 eV, against a bar of 0.50 and 1.60 for predicting no change"}}, "known_limit": "Against 12 measured cases on GaN and SiC, ten of this method's conduction edges were within about 0.8 eV, as often high as low. MgO's was about 3 eV too low, and that of an oxide of Al and Ti 1.5 eV too high. So a change in the barrier for electrons between insulators was no better than predicting none.", "caveats": ["By our own rule, a cell is partly crystallised if its cations' strongest Bragg peak is over half a perfect crystal's. Glassy ones have 0.15 to 0.4 of it, and some lie between.", "The hybrid's gaps of these glasses can miss those of real films by about 2 eV either way. Silica's is 9.9 eV against a measured 8.9 (Afanas'ev and Stesmans, 2000), and MgO's barriers on GaN are 2.3 eV for holes and 0.1 for electrons, against a measured 1.2 and 2.8 (Supardan and colleagues, 2019)."], "why_null": "On GaN, this method put the conduction edge about 3 eV too low for MgO, and 1.5 eV too high for an oxide of Al and Ti, so it gives no barrier for electrons for insulators like those.", "quench_ps": 13.8, "partly_crystallised": false, "strongest_bragg_peak_of_the_cations": 0.28, "barriers_ev": {"electrons": null, "holes": 2.875}, "r2scan_gap_at_one_k_point_ev": 2.6, "largest_force_left_ev_angstrom": 0.062, "structure_from_learned_potential": {"lattice_angstrom": [[9.228, 5.328, 0.0], [-9.228, 5.328, 0.0], [0.0, 0.0, 45.11]], "sites_fractional": [["Si", 0.0018, 0.5045, 0.6085], ["Si", 0.1641, 0.8337, 0.6054], ["Si", 0.9929, 0.9962, 0.6051], ["Si", 0.1658, 0.3317, 0.6072], ["Si", 0.3315, 0.6696, 0.6089], ["Si", 0.3311, 0.1678, 0.6079], ["Si", 0.4991, 0.5015, 0.6083], ["Si", 0.6627, 0.834, 0.6052], ["Si", 0.5002, 0.0026, 0.6076], ["Si", 0.6686, 0.3364, 0.6097], ["Si", 0.8297, 0.671, 0.6049], ["Si", 0.8306, 0.1692, 0.6092], ["C", 0.1658, 0.6666, 0.5932], ["C", 0.3331, 0.0031, 0.5938], ["C", 0.1633, 0.1647, 0.5938], ["C", 0.3308, 0.5005, 0.5946], ["C", 0.4973, 0.8338, 0.5935], ["C", 0.4998, 0.3336, 0.5949], ["C", 0.6632, 0.6679, 0.5923], ["C", 0.8297, 0.0029, 0.5932], ["C", 0.6672, 0.1704, 0.594], ["C", 0.8339, 0.5037, 0.5947], ["C", 0.997, 0.834, 0.5917], ["C", 0.9996, 0.3351, 0.595], ["Si", 0.1666, 0.666, 0.5516], ["Si", 0.3339, 0.0012, 0.5518], ["Si", 0.1664, 0.1664, 0.5515], ["Si", 0.3327, 0.5002, 0.5522], ["Si", 0.4992, 0.8332, 0.5516], ["Si", 0.5002, 0.3329, 0.5524], ["Si", 0.6657, 0.6666, 0.5509], ["Si", 0.8324, 0.001, 0.5513], ["Si", 0.6668, 0.1676, 0.5522], ["Si", 0.8334, 0.5004, 0.552], ["Si", 0.9994, 0.8332, 0.5506], ["Si", 0.9999, 0.3338, 0.5522], ["C", 0.1667, 0.5, 0.5379], ["C", 0.3333, 0.8333, 0.5379], ["C", 0.1667, 1.0, 0.5379], ["C", 0.3333, 0.3333, 0.5379], ["C", 0.5, 0.6667, 0.5379], ["C", 0.5, 0.1667, 0.5379], ["C", 0.6667, 0.5, 0.5379], ["C", 0.8333, 0.8333, 0.5379], ["C", 0.6667, 1.0, 0.5379], ["C", 0.8333, 0.3333, 0.5379], ["C", 0.0, 0.6667, 0.5379], ["C", 0.0, 0.1667, 0.5379], ["Si", 0.1667, 0.5, 0.4959], ["Si", 0.3333, 0.8333, 0.4959], ["Si", 0.1667, 1.0, 0.4959], ["Si", 0.3333, 0.3333, 0.4959], ["Si", 0.5, 0.6667, 0.4959], ["Si", 0.5, 0.1667, 0.4959], ["Si", 0.6667, 0.5, 0.4959], ["Si", 0.8333, 0.8333, 0.4959], ["Si", 0.6667, 1.0, 0.4959], ["Si", 0.8333, 0.3333, 0.4959], ["Si", 0.0, 0.6667, 0.4959], ["Si", 0.0, 0.1667, 0.4959], ["C", 0.1667, 0.6667, 0.4819], ["C", 0.3333, 0.0, 0.4819], ["C", 0.1667, 0.1667, 0.4819], ["C", 0.3333, 0.5, 0.4819], ["C", 0.5, 0.8333, 0.4819], ["C", 0.5, 0.3333, 0.4819], ["C", 0.6667, 0.6667, 0.4819], ["C", 0.8333, 0.0, 0.4819], ["C", 0.6667, 0.1667, 0.4819], ["C", 0.8333, 0.5, 0.4819], ["C", 0.0, 0.8333, 0.4819], ["C", 0.0, 0.3333, 0.4819], ["Si", 0.1667, 0.6667, 0.44], ["Si", 0.3333, 0.0, 0.44], ["Si", 0.1667, 0.1667, 0.44], ["Si", 0.3333, 0.5, 0.44], ["Si", 0.5, 0.8333, 0.44], ["Si", 0.5, 0.3333, 0.44], ["Si", 0.6667, 0.6667, 0.44], ["Si", 0.8333, 0.0, 0.44], ["Si", 0.6667, 0.1667, 0.44], ["Si", 0.8333, 0.5, 0.44], ["Si", 0.0, 0.8333, 0.44], ["Si", 0.0, 0.3333, 0.44], ["C", 1.0, 0.5, 0.4262], ["C", 0.1667, 0.8333, 0.4262], ["C", 0.0, 0.0, 0.4262], ["C", 0.1667, 0.3333, 0.4262], ["C", 0.3333, 0.6667, 0.4262], ["C", 0.3333, 0.1667, 0.4262], ["C", 0.5, 0.5, 0.4262], ["C", 0.6667, 0.8333, 0.4262], ["C", 0.5, 1.0, 0.4262], ["C", 0.6667, 0.3333, 0.4262], ["C", 0.8333, 0.6667, 0.4262], ["C", 0.8333, 0.1667, 0.4262], ["Si", 1.0, 0.5, 0.3842], ["Si", 0.1667, 0.8333, 0.3842], ["Si", 0.0, 0.0, 0.3842], ["Si", 0.1667, 0.3333, 0.3842], ["Si", 0.3333, 0.6667, 0.3842], ["Si", 0.3333, 0.1667, 0.3842], ["Si", 0.5, 0.5, 0.3842], ["Si", 0.6667, 0.8333, 0.3842], ["Si", 0.5, 1.0, 0.3842], ["Si", 0.6667, 0.3333, 0.3842], ["Si", 0.8333, 0.6667, 0.3842], ["Si", 0.8333, 0.1667, 0.3842], ["C", 0.1667, 0.6667, 0.3703], ["C", 0.3333, 0.0, 0.3703], ["C", 0.1667, 0.1667, 0.3703], ["C", 0.3333, 0.5, 0.3703], ["C", 0.5, 0.8333, 0.3703], ["C", 0.5, 0.3333, 0.3703], ["C", 0.6667, 0.6667, 0.3703], ["C", 0.8333, 0.0, 0.3703], ["C", 0.6667, 0.1667, 0.3703], ["C", 0.8333, 0.5, 0.3703], ["C", 0.0, 0.8333, 0.3703], ["C", 0.0, 0.3333, 0.3703], ["H", 0.1667, 0.6667, 0.3465], ["H", 0.3333, 0.0, 0.3465], ["H", 0.1667, 0.1667, 0.3465], ["H", 0.3333, 0.5, 0.3465], ["H", 0.5, 0.8333, 0.3465], ["H", 0.5, 0.3333, 0.3465], ["H", 0.6667, 0.6667, 0.3465], ["H", 0.8333, 0.0, 0.3465], ["H", 0.6667, 0.1667, 0.3465], ["H", 0.8333, 0.5, 0.3465], ["H", 0.0, 0.8333, 0.3465], ["H", 0.0, 0.3333, 0.3465], ["Si", 0.0014, 0.502, 0.002], ["Si", 0.162, 0.832, 0.0013], ["Si", 0.9989, 0.0005, 0.9992], ["Si", 0.1676, 0.3334, 0.9992], ["Si", 0.332, 0.6651, 0.9997], ["Si", 0.3333, 0.1674, 0.9991], ["Si", 0.4998, 0.5, 0.9993], ["Si", 0.665, 0.8338, 0.9999], ["Si", 0.5016, 0.0035, 0.9989], ["Si", 0.6683, 0.3348, 0.9982], ["Si", 0.8365, 0.6696, 0.001], ["Si", 0.8317, 0.169, 0.999], ["C", 0.1669, 0.6682, 0.0144], ["C", 0.3316, 0.9995, 0.0128], ["C", 0.1664, 0.1665, 0.0132], ["C", 0.3336, 0.4992, 0.0139], ["C", 0.4987, 0.8344, 0.0133], ["C", 0.5011, 0.3334, 0.0129], ["C", 0.6676, 0.667, 0.0133], ["C", 0.833, 0.002, 0.0131], ["C", 0.6673, 0.1698, 0.0137], ["C", 0.8332, 0.5006, 0.0138], ["C", 0.9991, 0.8357, 0.0148], ["C", 0.0006, 0.3341, 0.0133], ["Si", 0.167, 0.6671, 0.0563], ["Si", 0.3332, 0.0, 0.0555], ["Si", 0.1667, 0.1667, 0.0554], ["Si", 0.3335, 0.4996, 0.0557], ["Si", 0.4998, 0.8337, 0.0554], ["Si", 0.5002, 0.3331, 0.0553], ["Si", 0.6667, 0.6667, 0.0557], ["Si", 0.8333, 0.0005, 0.0554], ["Si", 0.6668, 0.1673, 0.0555], ["Si", 0.8327, 0.4996, 0.056], ["Si", 0.9997, 0.8341, 0.0563], ["Si", 0.0001, 0.3332, 0.0557], ["C", 0.1667, 0.5, 0.0697], ["C", 0.3333, 0.8333, 0.0697], ["C", 0.1667, 1.0, 0.0697], ["C", 0.3333, 0.3333, 0.0697], ["C", 0.5, 0.6667, 0.0697], ["C", 0.5, 0.1667, 0.0697], ["C", 0.6667, 0.5, 0.0697], ["C", 0.8333, 0.8333, 0.0697], ["C", 0.6667, 1.0, 0.0697], ["C", 0.8333, 0.3333, 0.0697], ["C", 0.0, 0.6667, 0.0697], ["C", 0.0, 0.1667, 0.0697], ["Si", 0.1667, 0.5, 0.1116], ["Si", 0.3333, 0.8333, 0.1116], ["Si", 0.1667, 1.0, 0.1116], ["Si", 0.3333, 0.3333, 0.1116], ["Si", 0.5, 0.6667, 0.1116], ["Si", 0.5, 0.1667, 0.1116], ["Si", 0.6667, 0.5, 0.1116], ["Si", 0.8333, 0.8333, 0.1116], ["Si", 0.6667, 1.0, 0.1116], ["Si", 0.8333, 0.3333, 0.1116], ["Si", 0.0, 0.6667, 0.1116], ["Si", 0.0, 0.1667, 0.1116], ["C", 0.1667, 0.6667, 0.1256], ["C", 0.3333, 0.0, 0.1256], ["C", 0.1667, 0.1667, 0.1256], ["C", 0.3333, 0.5, 0.1256], ["C", 0.5, 0.8333, 0.1256], ["C", 0.5, 0.3333, 0.1256], ["C", 0.6667, 0.6667, 0.1256], ["C", 0.8333, 0.0, 0.1256], ["C", 0.6667, 0.1667, 0.1256], ["C", 0.8333, 0.5, 0.1256], ["C", 0.0, 0.8333, 0.1256], ["C", 0.0, 0.3333, 0.1256], ["Si", 0.1667, 0.6667, 0.1675], ["Si", 0.3333, 0.0, 0.1675], ["Si", 0.1667, 0.1667, 0.1675], ["Si", 0.3333, 0.5, 0.1675], ["Si", 0.5, 0.8333, 0.1675], ["Si", 0.5, 0.3333, 0.1675], ["Si", 0.6667, 0.6667, 0.1675], ["Si", 0.8333, 0.0, 0.1675], ["Si", 0.6667, 0.1667, 0.1675], ["Si", 0.8333, 0.5, 0.1675], ["Si", 0.0, 0.8333, 0.1675], ["Si", 0.0, 0.3333, 0.1675], ["C", 1.0, 0.5, 0.1813], ["C", 0.1667, 0.8333, 0.1813], ["C", 0.0, 0.0, 0.1813], ["C", 0.1667, 0.3333, 0.1813], ["C", 0.3333, 0.6667, 0.1813], ["C", 0.3333, 0.1667, 0.1813], ["C", 0.5, 0.5, 0.1813], ["C", 0.6667, 0.8333, 0.1813], ["C", 0.5, 1.0, 0.1813], ["C", 0.6667, 0.3333, 0.1813], ["C", 0.8333, 0.6667, 0.1813], ["C", 0.8333, 0.1667, 0.1813], ["Si", 1.0, 0.5, 0.2233], ["Si", 0.1667, 0.8333, 0.2233], ["Si", 0.0, 0.0, 0.2233], ["Si", 0.1667, 0.3333, 0.2233], ["Si", 0.3333, 0.6667, 0.2233], ["Si", 0.3333, 0.1667, 0.2233], ["Si", 0.5, 0.5, 0.2233], ["Si", 0.6667, 0.8333, 0.2233], ["Si", 0.5, 1.0, 0.2233], ["Si", 0.6667, 0.3333, 0.2233], ["Si", 0.8333, 0.6667, 0.2233], ["Si", 0.8333, 0.1667, 0.2233], ["C", 0.1667, 0.6667, 0.2372], ["C", 0.3333, 0.0, 0.2372], ["C", 0.1667, 0.1667, 0.2372], ["C", 0.3333, 0.5, 0.2372], ["C", 0.5, 0.8333, 0.2372], ["C", 0.5, 0.3333, 0.2372], ["C", 0.6667, 0.6667, 0.2372], ["C", 0.8333, 0.0, 0.2372], ["C", 0.6667, 0.1667, 0.2372], ["C", 0.8333, 0.5, 0.2372], ["C", 0.0, 0.8333, 0.2372], ["C", 0.0, 0.3333, 0.2372], ["H", 0.1667, 0.6667, 0.261], ["H", 0.3333, 0.0, 0.261], ["H", 0.1667, 0.1667, 0.261], ["H", 0.3333, 0.5, 0.261], ["H", 0.5, 0.8333, 0.261], ["H", 0.5, 0.3333, 0.261], ["H", 0.6667, 0.6667, 0.261], ["H", 0.8333, 0.0, 0.261], ["H", 0.6667, 0.1667, 0.261], ["H", 0.8333, 0.5, 0.261], ["H", 0.0, 0.8333, 0.261], ["H", 0.0, 0.3333, 0.261], ["O", 0.9985, 0.9947, 0.9626], ["Mg", 0.8672, 0.7156, 0.7168], ["O", 0.2966, 0.7754, 0.8726], ["O", 0.9879, 0.6625, 0.8498], ["O", 0.9988, 0.7572, 0.7511], ["O", 0.1307, 0.8147, 0.9643], ["O", 0.1629, 0.1613, 0.914], ["Mg", 0.8348, 0.3366, 0.933], ["Mg", 0.1002, 0.3998, 0.807], ["O", 0.2017, 0.6127, 0.7082], ["Mg", 0.0688, 0.0741, 0.8268], ["Mg", 0.4996, 0.5186, 0.8883], ["Mg", 0.7737, 0.2146, 0.7369], ["O", 0.3239, 0.5064, 0.7437], ["O", 0.101, 0.9246, 0.81], ["Mg", 0.9222, 0.7449, 0.8198], ["Mg", 0.4873, 0.6683, 0.94], ["Mg", 0.7312, 0.138, 0.8061], ["O", 0.1881, 0.2796, 0.8165], ["O", 0.8915, 0.9821, 0.7918], ["Mg", 0.8413, 0.539, 0.6659], ["O", 0.9301, 0.2366, 0.783], ["Mg", 0.9906, 0.2884, 0.8721], ["O", 0.6915, 0.5273, 0.7005], ["O", 0.0947, 0.1376, 0.7524], ["Si", 0.2352, 0.2373, 0.6673], ["Mg", 0.6531, 0.1603, 0.6683], ["Si", 0.089, 0.0523, 0.886], ["O", 0.7454, 0.7626, 0.8216], ["O", 0.4756, 0.8332, 0.9163], ["Mg", 0.1831, 0.319, 0.725], ["O", 0.5095, 0.1335, 0.8549], ["O", 0.0384, 0.5396, 0.7988], ["Mg", 0.6699, 0.5105, 0.9364], ["O", 0.8891, 0.5686, 0.9196], ["O", 0.537, 0.3808, 0.7466], ["Mg", 0.9826, 0.1622, 0.9359], ["O", 0.1518, 0.8278, 0.6404], ["Mg", 0.0049, 0.3389, 0.6658], ["O", 0.3337, 0.1667, 0.9624], ["O", 0.6204, 0.9142, 0.8018], ["O", 0.9929, 0.0984, 0.865], ["Mg", 0.329, 0.3346, 0.937], ["Mg", 0.5027, 0.1718, 0.9369], ["O", 0.6032, 0.2344, 0.7071], ["Mg", 0.1732, 0.6949, 0.6682], ["Mg", 0.4844, 0.8369, 0.8406], ["O", 0.6749, 0.833, 0.643], ["Si", 0.3587, 0.33, 0.819], ["O", 0.1203, 0.0988, 0.6869], ["Mg", 0.499, 0.8441, 0.6685], ["O", 0.8561, 0.6725, 0.9637], ["O", 0.4997, 0.6747, 0.8607], ["Mg", 0.159, 0.9419, 0.6733], ["O", 0.9905, 0.2725, 0.706], ["O", 0.5145, 0.0235, 0.9633], ["O", 0.1576, 0.7019, 0.9201], ["O", 0.6164, 0.9994, 0.6989], ["Mg", 0.5063, 0.5375, 0.7613], ["Mg", 0.885, 0.4685, 0.8325], ["O", 0.3254, 0.3564, 0.692], ["O", 0.3358, 0.9913, 0.9137], ["Mg", 0.1482, 0.7581, 0.7233], ["O", 0.3091, 0.168, 0.6452], ["O", 0.3209, 0.6487, 0.9641], ["O", 0.9655, 0.9673, 0.6417], ["O", 0.0062, 0.517, 0.9643], ["Mg", 0.1736, 0.9999, 0.9393], ["O", 0.4968, 0.3448, 0.912], ["O", 0.3329, 0.686, 0.6448], ["O", 0.6651, 0.7494, 0.7629], ["Mg", 0.413, 0.2145, 0.878], ["Mg", 0.1648, 0.6795, 0.8316], ["O", 0.818, 0.0417, 0.7405], ["Si", 0.9424, 0.1077, 0.7662], ["O", 0.5104, 0.004, 0.6432], ["Mg", 0.2939, 0.5814, 0.8751], ["O", 0.216, 0.073, 0.8622], ["Mg", 0.3059, 0.0089, 0.8301], ["O", 0.8342, 0.1781, 0.6457], ["Mg", 0.0165, 0.7118, 0.8894], ["Mg", 0.4429, 0.9203, 0.778], ["O", 0.7755, 0.5346, 0.8073], ["Mg", 0.8264, 0.8395, 0.9362], ["Mg", 0.1691, 0.4916, 0.9373], ["O", 0.6451, 0.9905, 0.8628], ["Si", 0.3496, 0.6467, 0.7244], ["Mg", 0.6546, 0.8427, 0.8884], ["O", 0.8221, 0.8507, 0.692], ["O", 0.6761, 0.3432, 0.9612], ["Si", 0.6529, 0.1431, 0.8697], ["O", 0.6185, 0.136, 0.7711], ["O", 0.2887, 0.8923, 0.6934], ["O", 0.0178, 0.891, 0.9024], ["O", 0.5047, 0.5069, 0.6432], ["Mg", 0.6309, 0.8662, 0.728], ["O", 0.6603, 0.8292, 0.9637], ["O", 0.657, 0.673, 0.9131], ["Mg", 0.4496, 0.0165, 0.7178], ["O", 0.8084, 0.4248, 0.7388], ["Si", 0.8193, 0.8331, 0.6564], ["O", 0.807, 0.9899, 0.9157], ["O", 0.5009, 0.5012, 0.9629], ["O", 0.7979, 0.2596, 0.8477], ["O", 0.6715, 0.19, 0.905], ["Mg", 0.6171, 0.557, 0.8267], ["Mg", 0.9299, 0.0678, 0.7022], ["O", 0.4512, 0.4784, 0.8003], ["O", 0.0005, 0.703, 0.6898], ["Si", 0.7198, 0.842, 0.7941], ["Si", 0.6565, 0.3905, 0.7231], ["O", 0.0051, 0.5072, 0.6458], ["O", 0.3329, 0.5051, 0.9118], ["O", 0.1232, 0.4721, 0.8494], ["O", 0.4891, 0.6883, 0.7014], ["O", 0.0014, 0.3393, 0.9136], ["O", 0.1634, 0.3285, 0.9628], ["O", 0.3758, 0.1965, 0.8064], ["O", 0.3396, 0.8518, 0.8153], ["O", 0.6908, 0.3464, 0.6458], ["Si", 0.0085, 0.6571, 0.9467], ["Mg", 0.4746, 0.2012, 0.7703], ["Si", 0.3279, 0.8365, 0.9072], ["Mg", 0.1363, 0.959, 0.7675], ["O", 0.8191, 0.688, 0.6425], ["Mg", 0.9052, 0.558, 0.7722], ["Mg", 0.6574, 0.9978, 0.9398], ["O", 0.1586, 0.3085, 0.6449], ["O", 0.4466, 0.3841, 0.8513], ["Mg", 0.5097, 0.5277, 0.6839], ["O", 0.421, 0.7975, 0.7438], ["O", 0.8304, 0.1754, 0.9626], ["O", 0.3316, 0.0063, 0.7541]]}, "structure_after_r2scan": {"lattice_angstrom": [[9.228, 5.328, 0.0], [-9.228, 5.328, 0.0], [0.0, 0.0, 45.11]], "sites_fractional": [["Si", 0.0035, 0.5036, 0.6087], ["Si", 0.1655, 0.833, 0.606], ["Si", 0.9943, 0.9953, 0.6054], ["Si", 0.1678, 0.3304, 0.6074], ["Si", 0.3333, 0.6689, 0.6089], ["Si", 0.3325, 0.1665, 0.6078], ["Si", 0.5009, 0.5006, 0.6084], ["Si", 0.6647, 0.8329, 0.6053], ["Si", 0.5016, 0.0014, 0.6079], ["Si", 0.6698, 0.3351, 0.61], ["Si", 0.8313, 0.6698, 0.6051], ["Si", 0.8324, 0.1682, 0.6092], ["C", 0.1672, 0.6662, 0.5934], ["C", 0.3343, 0.0018, 0.594], ["C", 0.1643, 0.1636, 0.5938], ["C", 0.3323, 0.4996, 0.5948], ["C", 0.4992, 0.8332, 0.5936], ["C", 0.501, 0.3327, 0.5949], ["C", 0.665, 0.6671, 0.5924], ["C", 0.8313, 0.002, 0.5933], ["C", 0.6681, 0.1693, 0.5942], ["C", 0.8351, 0.5027, 0.5949], ["C", 0.9986, 0.8332, 0.5919], ["C", 0.0015, 0.3344, 0.5951], ["Si", 0.1667, 0.6659, 0.5518], ["Si", 0.3341, 0.001, 0.5519], ["Si", 0.1663, 0.166, 0.5516], ["Si", 0.3328, 0.5, 0.5523], ["Si", 0.4996, 0.8331, 0.5517], ["Si", 0.5004, 0.3326, 0.5525], ["Si", 0.6659, 0.6664, 0.5511], ["Si", 0.8326, 0.0008, 0.5514], ["Si", 0.6669, 0.1673, 0.5523], ["Si", 0.8337, 0.5003, 0.5521], ["Si", 0.9996, 0.8331, 0.5508], ["Si", 0.0004, 0.3338, 0.5523], ["C", 0.1667, 0.5, 0.5379], ["C", 0.3333, 0.8333, 0.5379], ["C", 0.1667, 1.0, 0.5379], ["C", 0.3333, 0.3333, 0.5379], ["C", 0.5, 0.6667, 0.5379], ["C", 0.5, 0.1667, 0.5379], ["C", 0.6667, 0.5, 0.5379], ["C", 0.8333, 0.8333, 0.5379], ["C", 0.6667, 1.0, 0.5379], ["C", 0.8333, 0.3333, 0.5379], ["C", 0.0, 0.6667, 0.5379], ["C", 0.0, 0.1667, 0.5379], ["Si", 0.1667, 0.5, 0.4959], ["Si", 0.3333, 0.8333, 0.4959], ["Si", 0.1667, 1.0, 0.4959], ["Si", 0.3333, 0.3333, 0.4959], ["Si", 0.5, 0.6667, 0.4959], ["Si", 0.5, 0.1667, 0.4959], ["Si", 0.6667, 0.5, 0.4959], ["Si", 0.8333, 0.8333, 0.4959], ["Si", 0.6667, 1.0, 0.4959], ["Si", 0.8333, 0.3333, 0.4959], ["Si", 0.0, 0.6667, 0.4959], ["Si", 0.0, 0.1667, 0.4959], ["C", 0.1667, 0.6667, 0.4819], ["C", 0.3333, 0.0, 0.4819], ["C", 0.1667, 0.1667, 0.4819], ["C", 0.3333, 0.5, 0.4819], ["C", 0.5, 0.8333, 0.4819], ["C", 0.5, 0.3333, 0.4819], ["C", 0.6667, 0.6667, 0.4819], ["C", 0.8333, 0.0, 0.4819], ["C", 0.6667, 0.1667, 0.4819], ["C", 0.8333, 0.5, 0.4819], ["C", 0.0, 0.8333, 0.4819], ["C", 0.0, 0.3333, 0.4819], ["Si", 0.1667, 0.6667, 0.44], ["Si", 0.3333, 0.0, 0.44], ["Si", 0.1667, 0.1667, 0.44], ["Si", 0.3333, 0.5, 0.44], ["Si", 0.5, 0.8333, 0.44], ["Si", 0.5, 0.3333, 0.44], ["Si", 0.6667, 0.6667, 0.44], ["Si", 0.8333, 0.0, 0.44], ["Si", 0.6667, 0.1667, 0.44], ["Si", 0.8333, 0.5, 0.44], ["Si", 0.0, 0.8333, 0.44], ["Si", 0.0, 0.3333, 0.44], ["C", 1.0, 0.5, 0.4262], ["C", 0.1667, 0.8333, 0.4262], ["C", 0.0, 0.0, 0.4262], ["C", 0.1667, 0.3333, 0.4262], ["C", 0.3333, 0.6667, 0.4262], ["C", 0.3333, 0.1667, 0.4262], ["C", 0.5, 0.5, 0.4262], ["C", 0.6667, 0.8333, 0.4262], ["C", 0.5, 1.0, 0.4262], ["C", 0.6667, 0.3333, 0.4262], ["C", 0.8333, 0.6667, 0.4262], ["C", 0.8333, 0.1667, 0.4262], ["Si", 1.0, 0.5, 0.3842], ["Si", 0.1667, 0.8333, 0.3842], ["Si", 0.0, 0.0, 0.3842], ["Si", 0.1667, 0.3333, 0.3842], ["Si", 0.3333, 0.6667, 0.3842], ["Si", 0.3333, 0.1667, 0.3842], ["Si", 0.5, 0.5, 0.3842], ["Si", 0.6667, 0.8333, 0.3842], ["Si", 0.5, 1.0, 0.3842], ["Si", 0.6667, 0.3333, 0.3842], ["Si", 0.8333, 0.6667, 0.3842], ["Si", 0.8333, 0.1667, 0.3842], ["C", 0.1667, 0.6667, 0.3703], ["C", 0.3333, 0.0, 0.3703], ["C", 0.1667, 0.1667, 0.3703], ["C", 0.3333, 0.5, 0.3703], ["C", 0.5, 0.8333, 0.3703], ["C", 0.5, 0.3333, 0.3703], ["C", 0.6667, 0.6667, 0.3703], ["C", 0.8333, 0.0, 0.3703], ["C", 0.6667, 0.1667, 0.3703], ["C", 0.8333, 0.5, 0.3703], ["C", 0.0, 0.8333, 0.3703], ["C", 0.0, 0.3333, 0.3703], ["H", 0.1667, 0.6667, 0.3465], ["H", 0.3333, 0.0, 0.3465], ["H", 0.1667, 0.1667, 0.3465], ["H", 0.3333, 0.5, 0.3465], ["H", 0.5, 0.8333, 0.3465], ["H", 0.5, 0.3333, 0.3465], ["H", 0.6667, 0.6667, 0.3465], ["H", 0.8333, 0.0, 0.3465], ["H", 0.6667, 0.1667, 0.3465], ["H", 0.8333, 0.5, 0.3465], ["H", 0.0, 0.8333, 0.3465], ["H", 0.0, 0.3333, 0.3465], ["Si", 0.0011, 0.5, 0.0022], ["Si", 0.1616, 0.8297, 0.0015], ["Si", 0.9989, 0.9987, 0.9995], ["Si", 0.1675, 0.3314, 0.9996], ["Si", 0.3317, 0.6629, 0.9998], ["Si", 0.3332, 0.1656, 0.9994], ["Si", 0.4995, 0.4982, 0.9996], ["Si", 0.6646, 0.8318, 1.0], ["Si", 0.5016, 0.0014, 0.9991], ["Si", 0.6682, 0.3328, 0.9986], ["Si", 0.8362, 0.6677, 0.001], ["Si", 0.8314, 0.1668, 0.9993], ["C", 0.1667, 0.6663, 0.0145], ["C", 0.3315, 0.9976, 0.0129], ["C", 0.1664, 0.1649, 0.0135], ["C", 0.3334, 0.4976, 0.0141], ["C", 0.4983, 0.8324, 0.0134], ["C", 0.501, 0.3319, 0.0131], ["C", 0.6676, 0.6655, 0.0134], ["C", 0.8327, 0.0001, 0.0132], ["C", 0.6672, 0.1679, 0.0139], ["C", 0.8332, 0.4992, 0.0139], ["C", 0.9989, 0.8339, 0.0149], ["C", 0.0004, 0.3326, 0.0134], ["Si", 0.1671, 0.6668, 0.0562], ["Si", 0.333, 0.9995, 0.0554], ["Si", 0.1667, 0.1664, 0.0555], ["Si", 0.3334, 0.4993, 0.0556], ["Si", 0.4996, 0.8333, 0.0554], ["Si", 0.5001, 0.3329, 0.0553], ["Si", 0.6667, 0.6664, 0.0555], ["Si", 0.8331, 0.0001, 0.0553], ["Si", 0.6668, 0.167, 0.0555], ["Si", 0.8326, 0.4993, 0.0559], ["Si", 0.9996, 0.8338, 0.0563], ["Si", 1.0, 0.3329, 0.0556], ["C", 0.1667, 0.5, 0.0697], ["C", 0.3333, 0.8333, 0.0697], ["C", 0.1667, 1.0, 0.0697], ["C", 0.3333, 0.3333, 0.0697], ["C", 0.5, 0.6667, 0.0697], ["C", 0.5, 0.1667, 0.0697], ["C", 0.6667, 0.5, 0.0697], ["C", 0.8333, 0.8333, 0.0697], ["C", 0.6667, 1.0, 0.0697], ["C", 0.8333, 0.3333, 0.0697], ["C", 0.0, 0.6667, 0.0697], ["C", 0.0, 0.1667, 0.0697], ["Si", 0.1667, 0.5, 0.1116], ["Si", 0.3333, 0.8333, 0.1116], ["Si", 0.1667, 1.0, 0.1116], ["Si", 0.3333, 0.3333, 0.1116], ["Si", 0.5, 0.6667, 0.1116], ["Si", 0.5, 0.1667, 0.1116], ["Si", 0.6667, 0.5, 0.1116], ["Si", 0.8333, 0.8333, 0.1116], ["Si", 0.6667, 1.0, 0.1116], ["Si", 0.8333, 0.3333, 0.1116], ["Si", 0.0, 0.6667, 0.1116], ["Si", 0.0, 0.1667, 0.1116], ["C", 0.1667, 0.6667, 0.1256], ["C", 0.3333, 0.0, 0.1256], ["C", 0.1667, 0.1667, 0.1256], ["C", 0.3333, 0.5, 0.1256], ["C", 0.5, 0.8333, 0.1256], ["C", 0.5, 0.3333, 0.1256], ["C", 0.6667, 0.6667, 0.1256], ["C", 0.8333, 0.0, 0.1256], ["C", 0.6667, 0.1667, 0.1256], ["C", 0.8333, 0.5, 0.1256], ["C", 0.0, 0.8333, 0.1256], ["C", 0.0, 0.3333, 0.1256], ["Si", 0.1667, 0.6667, 0.1675], ["Si", 0.3333, 0.0, 0.1675], ["Si", 0.1667, 0.1667, 0.1675], ["Si", 0.3333, 0.5, 0.1675], ["Si", 0.5, 0.8333, 0.1675], ["Si", 0.5, 0.3333, 0.1675], ["Si", 0.6667, 0.6667, 0.1675], ["Si", 0.8333, 0.0, 0.1675], ["Si", 0.6667, 0.1667, 0.1675], ["Si", 0.8333, 0.5, 0.1675], ["Si", 0.0, 0.8333, 0.1675], ["Si", 0.0, 0.3333, 0.1675], ["C", 1.0, 0.5, 0.1813], ["C", 0.1667, 0.8333, 0.1813], ["C", 0.0, 0.0, 0.1813], ["C", 0.1667, 0.3333, 0.1813], ["C", 0.3333, 0.6667, 0.1813], ["C", 0.3333, 0.1667, 0.1813], ["C", 0.5, 0.5, 0.1813], ["C", 0.6667, 0.8333, 0.1813], ["C", 0.5, 1.0, 0.1813], ["C", 0.6667, 0.3333, 0.1813], ["C", 0.8333, 0.6667, 0.1813], ["C", 0.8333, 0.1667, 0.1813], ["Si", 1.0, 0.5, 0.2233], ["Si", 0.1667, 0.8333, 0.2233], ["Si", 0.0, 0.0, 0.2233], ["Si", 0.1667, 0.3333, 0.2233], ["Si", 0.3333, 0.6667, 0.2233], ["Si", 0.3333, 0.1667, 0.2233], ["Si", 0.5, 0.5, 0.2233], ["Si", 0.6667, 0.8333, 0.2233], ["Si", 0.5, 1.0, 0.2233], ["Si", 0.6667, 0.3333, 0.2233], ["Si", 0.8333, 0.6667, 0.2233], ["Si", 0.8333, 0.1667, 0.2233], ["C", 0.1667, 0.6667, 0.2372], ["C", 0.3333, 0.0, 0.2372], ["C", 0.1667, 0.1667, 0.2372], ["C", 0.3333, 0.5, 0.2372], ["C", 0.5, 0.8333, 0.2372], ["C", 0.5, 0.3333, 0.2372], ["C", 0.6667, 0.6667, 0.2372], ["C", 0.8333, 0.0, 0.2372], ["C", 0.6667, 0.1667, 0.2372], ["C", 0.8333, 0.5, 0.2372], ["C", 0.0, 0.8333, 0.2372], ["C", 0.0, 0.3333, 0.2372], ["H", 0.1667, 0.6667, 0.261], ["H", 0.3333, 0.0, 0.261], ["H", 0.1667, 0.1667, 0.261], ["H", 0.3333, 0.5, 0.261], ["H", 0.5, 0.8333, 0.261], ["H", 0.5, 0.3333, 0.261], ["H", 0.6667, 0.6667, 0.261], ["H", 0.8333, 0.0, 0.261], ["H", 0.6667, 0.1667, 0.261], ["H", 0.8333, 0.5, 0.261], ["H", 0.0, 0.8333, 0.261], ["H", 0.0, 0.3333, 0.261], ["O", 0.9989, 0.9922, 0.963], ["Mg", 0.8724, 0.7119, 0.7185], ["O", 0.2919, 0.771, 0.8733], ["O", 0.9922, 0.6549, 0.8499], ["O", 0.0081, 0.7511, 0.7522], ["O", 0.1294, 0.8109, 0.9645], ["O", 0.1631, 0.1559, 0.9143], ["Mg", 0.8357, 0.3309, 0.9335], ["Mg", 0.1121, 0.3936, 0.808], ["O", 0.2107, 0.6105, 0.7084], ["Mg", 0.0829, 0.0673, 0.8277], ["Mg", 0.5018, 0.5137, 0.8883], ["Mg", 0.7825, 0.2075, 0.7366], ["O", 0.3335, 0.5028, 0.7435], ["O", 0.114, 0.9157, 0.8112], ["Mg", 0.9327, 0.7358, 0.8186], ["Mg", 0.4877, 0.6641, 0.9404], ["Mg", 0.7406, 0.1279, 0.8067], ["O", 0.1988, 0.2739, 0.8178], ["O", 0.9045, 0.9691, 0.7906], ["Mg", 0.8462, 0.5379, 0.6664], ["O", 0.9399, 0.2259, 0.7849], ["Mg", 0.9936, 0.2795, 0.8731], ["O", 0.6983, 0.5212, 0.7012], ["O", 0.1078, 0.1382, 0.7529], ["Si", 0.238, 0.233, 0.6672], ["Mg", 0.6583, 0.157, 0.668], ["Si", 0.0913, 0.0458, 0.8863], ["O", 0.7529, 0.7484, 0.8205], ["O", 0.4749, 0.8281, 0.9165], ["Mg", 0.1887, 0.3158, 0.7251], ["O", 0.5129, 0.1264, 0.856], ["O", 0.055, 0.536, 0.7988], ["Mg", 0.6709, 0.5067, 0.9369], ["O", 0.891, 0.5652, 0.9196], ["O", 0.546, 0.3713, 0.7472], ["Mg", 0.9836, 0.157, 0.9367], ["O", 0.153, 0.8255, 0.6409], ["Mg", 0.0084, 0.3374, 0.6659], ["O", 0.3336, 0.1635, 0.9628], ["O", 0.6335, 0.9035, 0.801], ["O", 0.9961, 0.0901, 0.8648], ["Mg", 0.3303, 0.3306, 0.9375], ["Mg", 0.5032, 0.1678, 0.9379], ["O", 0.6133, 0.2282, 0.7073], ["Mg", 0.1795, 0.6936, 0.6683], ["Mg", 0.4992, 0.8275, 0.8391], ["O", 0.677, 0.8309, 0.6432], ["Si", 0.3691, 0.3236, 0.8193], ["O", 0.1226, 0.0945, 0.6867], ["Mg", 0.506, 0.8395, 0.668], ["O", 0.8555, 0.6692, 0.9638], ["O", 0.5004, 0.6684, 0.8613], ["Mg", 0.1603, 0.9342, 0.6747], ["O", 0.9947, 0.2697, 0.7061], ["O", 0.5154, 0.0199, 0.9636], ["O", 0.1592, 0.6977, 0.921], ["O", 0.6276, 0.994, 0.6986], ["Mg", 0.5142, 0.5285, 0.7609], ["Mg", 0.8996, 0.4606, 0.833], ["O", 0.3304, 0.3499, 0.6921], ["O", 0.3363, 0.9876, 0.9144], ["Mg", 0.1568, 0.7551, 0.7239], ["O", 0.3126, 0.1662, 0.6449], ["O", 0.3208, 0.6448, 0.9643], ["O", 0.9646, 0.9657, 0.6419], ["O", 0.0059, 0.5138, 0.9645], ["Mg", 0.1734, 0.9962, 0.9399], ["O", 0.4988, 0.3398, 0.9127], ["O", 0.3362, 0.6845, 0.6448], ["O", 0.6789, 0.7395, 0.7615], ["Mg", 0.4171, 0.2077, 0.8791], ["Mg", 0.1738, 0.6784, 0.8318], ["O", 0.8291, 0.0374, 0.7408], ["Si", 0.9536, 0.1015, 0.7666], ["O", 0.5136, 0.0009, 0.6435], ["Mg", 0.2955, 0.5787, 0.8759], ["O", 0.2204, 0.0669, 0.8631], ["Mg", 0.3182, 0.0019, 0.8317], ["O", 0.8381, 0.1766, 0.6457], ["Mg", 0.0214, 0.7073, 0.8893], ["Mg", 0.4544, 0.9135, 0.778], ["O", 0.7883, 0.5216, 0.8067], ["Mg", 0.827, 0.8345, 0.9369], ["Mg", 0.1697, 0.4864, 0.9378], ["O", 0.6492, 0.9832, 0.8625], ["Si", 0.3596, 0.6429, 0.7241], ["Mg", 0.6573, 0.8367, 0.8889], ["O", 0.8243, 0.8455, 0.6923], ["O", 0.6764, 0.3399, 0.9616], ["Si", 0.6565, 0.135, 0.8702], ["O", 0.6296, 0.1285, 0.7715], ["O", 0.2954, 0.8889, 0.6939], ["O", 0.02, 0.8851, 0.9029], ["O", 0.5086, 0.506, 0.6433], ["Mg", 0.6436, 0.8586, 0.727], ["O", 0.6598, 0.8263, 0.9639], ["O", 0.6581, 0.6681, 0.9135], ["Mg", 0.4589, 0.0087, 0.718], ["O", 0.8182, 0.4182, 0.7388], ["Si", 0.8207, 0.8301, 0.6566], ["O", 0.8089, 0.9847, 0.916], ["O", 0.501, 0.4981, 0.9632], ["O", 0.8024, 0.2518, 0.8487], ["O", 0.6731, 0.1799, 0.9057], ["Mg", 0.6312, 0.5417, 0.8258], ["Mg", 0.9319, 0.0652, 0.7013], ["O", 0.4623, 0.4707, 0.8003], ["O", 0.0062, 0.7036, 0.6907], ["Si", 0.7325, 0.8315, 0.7929], ["Si", 0.6655, 0.3836, 0.7234], ["O", 0.0084, 0.506, 0.6461], ["O", 0.3339, 0.4998, 0.9122], ["O", 0.1246, 0.464, 0.8502], ["O", 0.4965, 0.682, 0.7008], ["O", 0.0027, 0.3345, 0.9142], ["O", 0.1642, 0.325, 0.9632], ["O", 0.384, 0.1882, 0.807], ["O", 0.3536, 0.8462, 0.8157], ["O", 0.6935, 0.3445, 0.646], ["Si", 0.0102, 0.6537, 0.9466], ["Mg", 0.4844, 0.1925, 0.7711], ["Si", 0.3281, 0.8331, 0.9077], ["Mg", 0.1487, 0.9525, 0.769], ["O", 0.8216, 0.6859, 0.643], ["Mg", 0.9184, 0.5478, 0.7722], ["Mg", 0.6583, 0.9952, 0.9396], ["O", 0.1616, 0.3063, 0.6452], ["O", 0.458, 0.3777, 0.8515], ["Mg", 0.5158, 0.5199, 0.684], ["O", 0.4349, 0.7936, 0.7435], ["O", 0.8305, 0.1713, 0.9628], ["O", 0.3414, 0.9974, 0.7546]]}, "definitions": "The barrier for holes is the channel's valence edge less the insulator's, and that for electrons is the insulator's conduction edge less the channel's. By our own rule, the glass's valence edge passes over one filled level for every 20 anions, which in oxides usually puts it 0.2 to 0.7 eV under the highest, and with nitrogen can put it further. Its conduction edge passes over up to as many empty levels that are spread over fewer than ten atoms.", "run_times": ["r²SCAN and HSE06 on the channel's crystal (8 atoms): 8 s on 16 vCPUs (Intel Xeon).", "melt, quench and vibrations of the glass with PET-MAD, 6 runs (132 atoms): 2,830 to 3,625 s each on 4 vCPUs (AMD EPYC).", "r²SCAN relaxation of the glass in the DFT code, 6 runs (132 atoms): 139 to 285 s each on 16 vCPUs (AMD EPYC, Intel Xeon).", "levels of the glass in the DFT code, once with HSE06 and twice with dielectric-dependent PBE0, 6 runs (132 atoms): 309 to 537 s each on 16 vCPUs (AMD EPYC, Intel Xeon).", "melt and quench of the insulator on the channel with PET-MAD, 10 runs (301 atoms): 630 to 2,177 s each on 16 vCPUs (AMD EPYC, Intel Xeon).", "r²SCAN relaxation of the stack in the DFT code, 10 runs (397 atoms): 172 to 303 s each on 16 vCPUs (AMD EPYC, Intel Xeon)."]}